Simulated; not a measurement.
{"formula": "SrBiO3", "space_group": "R3", "property": "second-order optical susceptibility", "method": {"name": "r²SCAN perturbation theory to third order, for the electrons at low frequency with the ions held", "program": "The DFT code, with our own scripts for the figures over directions", "known_error": "In our tests on 17 crystals with gaps over 1.5 eV in r²SCAN, a main entry was typically 15% from the one measured with infrared light and at worst 3 times it, in NaNO₂, and small entries were far rougher."}, "notes": ["The response has local fields but no excitons, and keeps r²SCAN's own gap, which is about 2.1 eV on its k-mesh, though a mesh can miss the band edges.", "d is half of χ⁽²⁾, in Voigt's notation with x along a and z along c. Symmetry, and Kleinman's at low frequency, gives the entries that aren't listed, and all change sign in the inverted crystal.", "A powder's d is Kurtz and Perry's root mean square over orientations, which ignores phase matching. The largest d is a size, without its sign.", "Where a cation has a lone pair, as Pb, Bi and Sn can, r²SCAN can greatly overstate the polar distortion, as it did in PbTiO₃ and Sn₂P₂S₆.", "The tests that give the known error had no compound of Bi.", "The values leave out spin–orbit coupling.", "The remaining notes are on the crystal's structure and ground state.", "The gap in r²SCAN is typically 20 to 30% too narrow, by our tests."], "values": {"powder_d_pm_per_V": 12.9, "largest_d_with_pump_and_harmonic_polarised_alike_pm_per_V": 18.4, "light_polarised_for_that_d": "at θ = 86° from z and φ = 29° from x", "d_pm_per_V": {"d22": 18.2, "d33": -5.16, "d31": -1.32, "d11": -1.31}, "refractive_indices_for_light_polarised": {"across c": 2.226, "along c": 1.955}, "miller_ratio_pm_per_V": 0.282}, "structure": {"cell": {"a": 6.001, "c": 15.801}, "sites": [["Sr", "3a", 0, 0, 0], ["Sr", "3a", 0, 0, 0.2686], ["Bi", "3a", 0, 0, 0.4842], ["Bi", "3a", 0, 0, 0.7834], ["O", "9b", 0.0628, 0.388, 0.066], ["O", "9b", 0.068, 0.7305, 0.55]], "relaxed_in": "r²SCAN", "starting_structure": "a calculated one from the Alexandria database"}, "ground_state": {"method": "r²SCAN", "program": "dft", "energy_above_hull_meV_per_atom": 39, "magnetic_order": "none"}, "notes_on_the_results": {"notes": ["Miller's ratio is the powder's d over the cube of the mean linear susceptibility. The run bounds its own numerical error at 0.07 pm/V in an entry of d.", "The remaining notes are on the crystal's structure and ground state.", "The crystal lies 39 meV per atom above another structure of this formula, a measured one (COD 1008815) in space group P2_1/c."]}, "run_times": {"this_property": ["r²SCAN DFPT Raman tensors and χ⁽²⁾ with their ground state (10 atoms, 4×4×4 k-mesh, further k-points of its own for the field's response): 28 s on 16 vCPUs (AMD EPYC)."]}}